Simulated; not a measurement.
{"title": "Cl₂ breaking the Si–Ge back bond of (*Ge)₂(*SiCl)SiCl, on Si(100)-(2×1), with one Cl on each dimer atom", "sort": "cleavage of a back bond", "process": "chemical etching, by neutral molecules or atoms in a vacuum, with no ions, light or solvent", "equation": "(*Ge)₂(*SiCl)SiCl + Cl₂(g) → (*Ge)(*SiCl)SiCl₂ + *GeCl", "notation": "A star marks an atom that is bound to the rest of the solid, a dot a dangling bond, and (g) one molecule or atom in the gas.", "surface": "Si(100)-(2×1), with one Cl on each dimer atom. Ge took the place of two of the Si atoms that bind the reacting atom to the solid.", "molecules": ["Cl₂, chlorine"], "series": [{"series": "A molecule breaks one of a surface atom's bonds (the proton's relay: none; the surface: Si(100)-(2×1), with one Cl on each dimer atom; the site: 1; the bond: to *Ge (a back bond); the atom's end groups: Cl; the atom's bonds to the solid: 3; the atom's replaced neighbours: 2 Ge)", "what_changes": "the etchant", "here": "Cl₂"}, {"series": "A molecule breaks one of a surface atom's bonds (the etchant: Cl₂; the proton's relay: none; the surface: Si(100)-(2×1), with one Cl on each dimer atom; the site: 1; the atom's end groups: Cl; the atom's bonds to the solid: 3; the atom's replaced neighbours: 2 Ge; the kind of bond: one to the solid)", "what_changes": "the bond", "here": "to *Ge (a back bond)"}, {"series": "A molecule breaks one of a surface atom's bonds (the etchant: Cl₂; the proton's relay: none; the surface: Si(100)-(2×1), with one Cl on each dimer atom; the site: 1; the atom's end groups: Cl; the atom's bonds to the solid: 3; the kind of bond: one to the solid)", "what_changes": "the atom's replaced neighbours, and where an atom has unlike bonds the one that breaks", "here": "2 Ge, bond to *Ge (a back bond)"}, {"series": "A molecule breaks one of a surface atom's bonds (the etchant: Cl₂; the proton's relay: none; the surface: Si(100)-(2×1), with one Cl on each dimer atom; the site: 1; the atom's end groups at first: Cl; the atom's replaced neighbours: 2 Ge; the kind of bond: one to the solid; the earlier steps' gas: Cl₂)", "what_changes": "the number of earlier steps on that atom, and where an atom has unlike bonds the one that breaks", "here": "0, (*Ge)₂(*SiCl)SiCl, bond to *Ge (a back bond)"}, {"series": "A molecule breaks one of a surface atom's bonds (the etchant: X₂; the proton's relay: none; the surface: Si(100)-(2×1), with one X on each dimer atom; the site: 1; the bond: to *Ge (a back bond); the atom's end groups: X; the atom's bonds to the solid: 3; the atom's replaced neighbours: 2 Ge)", "what_changes": "the halogen X", "here": "Cl"}], "method": {"slab": "The slab was cut from the bulk crystal, with 7 atomic layers and an H-capped back. The lowest 2 layers and their H are held. For this record DFT relaxed all but the 32 held atoms of the slab's 80 (Ge₂Si₅₄H₁₆Cl₈), in a periodic cell of 10.87 by 10.87 Å at 90° (1.18 nm²) that is 27.5 Å high. The cell's sides and the held atoms' places were set beforehand, with our DFT code, another plane-wave PAW code.", "dft": "Plane-wave PAW DFT in VASP 6.6.1, with a cutoff of 500 eV, a 2×2 mesh of k-points shifted from Γ by 0.5 and 0.5 of a step, Gaussian smearing of 0.01 eV and a dipole correction. Each gas is one molecule in a box, at the same cutoff. The PAW datasets are VASP's Cl_h, Ge_d, H_GW and Si, whose projectors are applied in real space on slabs. Structures were converged on r²SCAN+rVV10's own forces, to 0.03 eV/Å unless a doubt says otherwise, by our optimiser, in which a learned potential only chooses the next point. Each energy is then a single point from a fresh start, with its total moment held at a whole number. Where a closed shell on a slab had orbitals that polarise easily, or a narrow gap, a start with opposed moments was tried too, and a triplet if that won, if the gap was narrow or, in r²SCAN+rVV10, if one atom had filled and empty levels close together. A molecule with a small gap was tried at other total moments. Other methods began from r²SCAN+rVV10's moments, and on a slab kept an open shell's total. The lowest state is given, and that search can miss a lower one. The values in HSE06-D3(BJ), rev-vdW-DF2 and RPBE are such single points on r²SCAN+rVV10's structures, and not those methods' own minima or saddles. RPBE has no dispersion term, so can put a state that dispersion binds, as it does a large adsorbed molecule, far too high. Short launches in RPBE start each run, seed its spins, and print the charges of r²SCAN+rVV10's orbitals, which they then hold still. Their energies and forces, of which VASP can warn, aren't used. HSE06's exact exchange is on VASP's coarser grid (PRECFOCK = Fast), which by an estimate puts about 1% of such cases off by 0.02 to 0.05 eV, or over 10% of a small value.", "search": "Paths were searched with the potential PET-MAD (PET-MAD-S 1.6, learned from r²SCAN without spin), with D3(BJ) added. From 2 choices of reacting atoms it relaxed 112 poses with the bonds half made, tried to climb from 17 of them to saddles, and drove the bonds from 10 other starts, and found 7 paths, repeats included. 3 of the lowest paths were then tried in DFT. A path, or another reaction altogether, may exist. Beside those counts, a second search from 30 new starts, with another learned potential, offered DFT no further path. Paths that begin after some other reaction were refused. That was so for 8 of the first search's tries, so another reaction may come first. Products with no other broken bond were also sought from every side of the bond. A further try sought open lines along which to lead the etchant to the bond, but none looked promising in PET-MAD, so DFT followed none.", "zero_point_terms": "They are harmonic, from the vibrations of 10 atoms at and around the reacting bonds, with all the others held. DFT's are from central differences of 0.03 Å, which soften the turning of an X–H, so that a free H₂'s or HF's reads up to about 200i cm⁻¹. "}, "known_errors": ["Where 17 saddles from the same search were set against experiments, mostly for small molecules on silicon and metals, r²SCAN+rVV10's energy from the gas was off by 0.38 eV on average (70% of their mean size), and too low in 16. Against seven measured activation energies of eliminations from silanes, halodisilanes and germanes in the gas, r²SCAN+rVV10 with zero-point terms was off by 0.18 eV on average (8%), and missed our mark on the changes between like reactions (0.28 eV off, or about 100% of their mean size). On those molecules ωB97M-V (7%) and CCSD(T) (5%) met our marks. The highest step of one atom's removal didn't predict the measured activation energies of eight whole etches of Si and SiO₂, and missed our mark. Three of those, all by halogens or their atoms, had a stage for which no path to a stable product was found, and the other five were off by 0.8 eV on average (about 80%). These checks, and any counts of repeated searches, are from calculations in our DFT code, another code. The quickest 26 of 28 steps that were searched afresh in both codes had the same sort of outcome, though in one a search found only a part of the path. Their r²SCAN+rVV10 barriers and other energies differed by a mean 0.018 eV (under 2%), and by at most 0.05 eV but for two reaction energies (0.13 and 0.28 eV), whose searches probably found different products. The other 2 weren't compared.", "In a random 44 steps with a whole barrier, a harder search from another seed moved that by a mean 0.04 eV (3%), and lowered no highest saddle by over 0.05 eV, but in two it found only a barrier 0.3 or 0.5 eV (5 or 48%) higher. Of eight with a partial or stray path, it lowered one by 1.05 eV (75% of those barriers' mean). Of 11 with no barrier, it gave a saddle in one. ", "Energies are electronic ones, extrapolated to no smearing, with no zero-point, thermal or entropy terms and no spin–orbit coupling. They hold for this slab and coverage, and the slab's size wasn't varied for this case."], "doubts": ["In this step both of the molecule's halves form new bonds. A step in which one atom is taken and the rest escapes as a radical wasn't searched, and may be easier."], "reacting_bonds": {"mechanism_searched": "The reacting Si atom gains Cl, and the Ge atom from which it parts gains Cl.", "where_the_product's_search_began": "directly", "bonds_to_form": ["Si49–Cl81", "Ge41–Cl82"], "bonds_to_break": ["Cl81–Cl82", "Si49–Ge41"]}, "outcome": "No path for this step was found, so the barrier is unknown. The search ended thus: “The etchant had already reacted where the path began.” The product is the lowest that a separate search with the potential found, relaxed by DFT.", "values": [{"quantity": "barrier", "definition": "No path was found.", "eV": null}, {"quantity": "adsorption energy", "definition": "The energy of the adsorbed complex less that of the reactants apart. It's negative where the gas binds, before it reacts. Only places near the reacting sites were searched.", "eV": {"r²SCAN+rVV10": -0.18, "HSE06-D3(BJ)": -0.19, "rev-vdW-DF2": -0.17, "RPBE": 0.1}, "agreement": "The slab's 3 methods with dispersion agree on the sign, and span 0.02 eV, or 11% of r²SCAN+rVV10's value. RPBE, without dispersion, has the opposite sign to r²SCAN+rVV10.", "zero_point_term_to_add_eV": {"r²SCAN+rVV10": 0.01}}, {"quantity": "reaction energy", "definition": "The energy of the surface after the step less that of the reactants apart. It's negative where the step releases energy.", "eV": {"r²SCAN+rVV10": -1.45, "HSE06-D3(BJ)": -1.31, "rev-vdW-DF2": -1.39, "RPBE": 0.02}, "agreement": "The slab's 3 methods with dispersion agree on the sign, and span 0.14 eV, or 10% of r²SCAN+rVV10's value.", "zero_point_term_to_add_eV": {"r²SCAN+rVV10": 0.04}}], "states": {"about": "All of these are r²SCAN+rVV10's, unless a key names another method. An atom's number is its place in the cell, and a bonded neighbour is any atom within about 1.3 times the sum of the covalent radii, which at a saddle can be a mere contact. Energies count from the surface before the step, with any arriving gas far away. A slab's gap and edges are those of the whole thin slab at its k-points, surface states and underside included, so they aren't the material's own. Those points omit Γ, so they can overstate even the slab's gap, and serve only to compare states. Where a molecule has no bound empty level, its LUMO is a state of its box. The dipole is the whole cell's, and is positive where its positive end is on top. Bader's charges are left out where their basins were doubtful, and on a slab with covalent bonds between like atoms, where their signs can mislead. Hirshfeld's are on another scale, and are usually several times smaller. ", "in_order": [{"state": "the surface before the step", "is": "a minimum", "lengths_Å": {"Si49–Ge41": 2.39}, "bonded_neighbours_Å": {"Ge41": "Si49 2.39, Si50 2.39, Si37 2.40, Si34 2.40", "Si49": "Cl73 2.05, Ge41 2.39, Ge48 2.39, Si52 2.41"}, "hirshfeld_charges_e": {"Ge41": -0.03, "Si49": 0.11}, "gap_eV": {"r²SCAN+rVV10": 1.51, "HSE06-D3(BJ)": 1.95}, "band_edges_from_the_vacuum_eV": {"r²SCAN+rVV10": {"highest_filled": -6.16, "lowest_empty": -4.65}, "HSE06-D3(BJ)": {"highest_filled": -6.48, "lowest_empty": -4.54}}, "dipole_e_Å": -0.63}, {"state": "the arriving gas", "is": "a molecule of Cl₂", "lengths_Å": {"Cl81–Cl82": 1.99}, "bonded_neighbours_Å": {"Cl81": "Cl82 1.99", "Cl82": "Cl81 1.99"}, "hirshfeld_charges_e": {"Cl81": 0.0, "Cl82": 0.0}, "homo_lumo_gap_eV": {"r²SCAN+rVV10": 3.5, "HSE06-D3(BJ)": 4.8}}, {"state": "the adsorbed complex", "is": "a minimum off the path, the lowest that was found with the gas whole, which may lie at another site", "energy_eV": -0.18, "lengths_Å": {"Cl81–Cl82": 1.99, "Cl82–Cl77": 3.38, "Cl82–Cl78": 3.54}, "bonded_neighbours_Å": {"Cl77": "Si53 2.06", "Cl78": "Si54 2.06", "Cl81": "Cl82 1.99", "Cl82": "Cl81 1.99"}, "hirshfeld_charges_e": {"Cl77": -0.09, "Cl78": -0.09, "Cl81": 0.0, "Cl82": 0.0}, "gap_eV": {"r²SCAN+rVV10": 1.5, "HSE06-D3(BJ)": 1.94}, "dipole_e_Å": -0.65}, {"state": "the surface after the step", "is": "a minimum", "energy_eV": -1.45, "lengths_Å": {"Si49–Cl81": 2.07, "Ge41–Cl82": 2.26, "Cl81–Cl82": 3.09, "Si49–Ge41": 3.78}, "bonded_neighbours_Å": {"Ge41": "Cl82 2.26, Si34 2.37, Si50 2.40, Si37 2.46", "Si49": "Cl73 2.05, Cl81 2.07, Si52 2.33, Ge48 2.56", "Cl81": "Si49 2.07", "Cl82": "Ge41 2.26"}, "hirshfeld_charges_e": {"Ge41": 0.09, "Si49": 0.18, "Cl81": -0.07, "Cl82": -0.09}, "gap_eV": {"r²SCAN+rVV10": 1.6, "HSE06-D3(BJ)": 2.04}, "band_edges_from_the_vacuum_eV": {"r²SCAN+rVV10": {"highest_filled": -6.22, "lowest_empty": -4.63}, "HSE06-D3(BJ)": {"highest_filled": -6.56, "lowest_empty": -4.52}}, "dipole_e_Å": -0.65}]}, "structures": {"about": "Positions in Å of the reacting groups and the atoms that hold them, with the vacuum along +z. The minima and saddles are r²SCAN+rVV10's. The slab is periodic in its plane, so two bonded atoms may be printed a cell apart.", "the surface before the step": "Si34 2.70 8.17 12.45; Si37 5.45 5.43 12.24; Ge41 4.14 6.75 13.75; Ge48 1.41 4.02 13.75; Si49 3.24 4.91 14.99; Si50 5.98 7.66 14.96; Si52 4.95 3.21 14.94; Cl73 2.77 5.39 16.93", "the surface after the step": "Si34 2.71 8.32 12.28; Si37 5.33 5.39 12.35; Ge41 4.15 7.08 13.69; Ge48 1.58 3.96 14.00; Si49 3.40 4.03 15.80; Si50 6.04 7.76 14.99; Si52 5.18 2.79 14.95; Cl73 2.64 2.95 17.37; Cl81 4.47 5.45 16.86; Cl82 2.40 6.91 15.10"}, "run_times": ["r²SCAN+rVV10 relaxation in VASP, with the learned potential PET-MAD choosing the steps (80 atoms): 629 s on 16 vCPUs (AMD EPYC).", "r²SCAN+rVV10 single point in VASP, after a rough start in RPBE, 12 runs (80 to 82 atoms): 313 to 1,671 s each on 32 vCPUs (AMD EPYC, Intel Xeon).", "search for the step's paths with the learned potential PET-MAD and D3(BJ), 2 runs (82 atoms): 1,200 to 2,607 s each on 16 vCPUs (AMD EPYC).", "starts for a second search with the learned potential PET-MAD and D3(BJ), 2 runs (82 atoms): 129 to 297 s each on 8 vCPUs (AMD EPYC).", "searches for saddles and their ends with a learned potential, and not DFT, 2 runs (82 atoms): 85 to 157 s each on one shared H100.", "r²SCAN+rVV10 relaxation in VASP, with the learned potential PET-MAD choosing the steps, 8 runs (80 to 82 atoms): 308 to 1,387 s each on 32 vCPUs (AMD EPYC, Intel Xeon).", "r²SCAN+rVV10 relaxation of a molecule in VASP, with the learned potential PET-MAD choosing the steps (2 atoms): 92 s on 8 vCPUs (AMD EPYC).", "r²SCAN+rVV10 single point of a molecule in VASP, after a rough start in RPBE (2 atoms): 130 s on 8 vCPUs (AMD EPYC).", "r²SCAN+rVV10 search for saddles and their ends in VASP, with the learned potential PET-MAD choosing the steps, 2 runs (82 atoms): 62,383 to 73,514 s each on 32 vCPUs (AMD EPYC).", "search for the lowest product with the learned potential PET-MAD and D3(BJ) (82 atoms): 228 s on 16 vCPUs (AMD EPYC).", "rev-vdW-DF2 single point of a molecule in VASP, after a rough start in RPBE (2 atoms): 137 s on 8 vCPUs (AMD EPYC).", "RPBE single point of a molecule in VASP, after a rough start in RPBE (2 atoms): 50 s on 8 vCPUs (AMD EPYC).", "HSE06-D3(BJ) single point of a molecule in VASP, after a rough start in RPBE (2 atoms): 31 s on 8 vCPUs (AMD EPYC).", "rev-vdW-DF2 single point in VASP, after a rough start in RPBE, 6 runs (80 to 82 atoms): 288 to 907 s each on 16 vCPUs (AMD EPYC, Intel Xeon).", "RPBE single point in VASP, after a rough start in RPBE, 6 runs (80 to 82 atoms): 166 to 660 s each on 16 vCPUs (AMD EPYC, Intel Xeon).", "HSE06-D3(BJ) single point in VASP, after a rough start in RPBE, 6 runs (80 to 82 atoms): 1,258 to 17,058 s each on 32 vCPUs (AMD EPYC, Intel Xeon).", "r²SCAN+rVV10 force constants by finite differences in VASP, 7 runs (80 to 82 atoms): 3,139 to 11,535 s each on 32 vCPUs (AMD EPYC, Intel Xeon).", "r²SCAN+rVV10 force constants by finite differences in VASP (2 atoms): 271 s on 8 vCPUs (AMD EPYC).", "search for open lines to the bond with the learned potential PET-MAD and D3(BJ) (82 atoms): 343 s on 16 vCPUs (AMD EPYC).", "search for an intact product with the learned potential PET-MAD and D3(BJ) (82 atoms): 294 s on 16 vCPUs (AMD EPYC)."]}